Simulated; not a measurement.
{"material": "amorphous SiO₂/largely crystalline HfO₂ with an oxide layer of 75% Pb and 25% Sr", "family": "dipole layers between amorphous silica and largely crystalline hafnia", "design": {"dopant": "Pb", "codopant": "Sr", "share": 25}, "added_cations_1e14_per_cm2": {"Pb": 5.44, "Sr": 1.81}, "method": "Learned potentials made this structure. NEP89 quenched the two films, and PET-MAD relaxed them, and then, with every mass set to 25 u, melted the middle of the stack at 5000 K, held it at 3200 K for 4.5 ps, cooled it to 1400 K in 9 ps and then to 100 K, and relaxed it. r²SCAN at 500 eV (PAW, Γ point, dipole correction) then relaxed it for up to 12 steps, towards 0.12 eV/Å. Atoms tagged 0 stayed where the potentials put them, and those tagged 2 moved as one body. The undoped stacks' and crystalline oxides' values were calculated beforehand in the DFT code, with the same PAW files. A threshold shift is the vacuum step of a blank, which is the same stack with a layer of HfO₂, less this stack's.", "check_against_measurements": "This method missed its check: for six elements, differences between mean shifts were 0.32 V off, where 0.25 was allowed and predicting no change gives 0.44. That supports a large change's direction, and not its size. The other quantities are unchecked. No measured shift was compared for Pb. Measured with Sr alone, in other stacks: the most negative of five caps of unknown dose (Kirsch et al., Applied Physics Letters, 2008), whose shifts were 0.25 to 0.6 V in size (Sivasubramani et al., VLSI Symposium 2007).", "limits": "There is no silicon channel, gate metal or fixed charge, and the layer was put at the interface by hand. The potentials have no explicit long-range electrostatics. PET-MAD's energies favour large dipoles more than r²SCAN's do, so it probably exaggerates differences between layers. The slab's free faces can set its gap. The melt's height is fixed by an assumed volume for each oxide, which the added thickness mostly repeats.", "note": "This is one small glass. Its step scatters from glass to glass by 0.6 to 1.2 V, depending on the layer, so only the mean of many is a prediction. A state's shares are as the DFT code divides it among the atoms, and another division would give other shares.", "zero_of_the_shifts": "The blank only adds HfO₂ to HfO₂, which should shift nothing, yet its vacuum step lies 0.26 ± 0.05 V from that of the stack with no layer, for an unknown cause. So the zero of these shifts is unsure by about that much, and those from the blank were mostly more negative than the measured ones.", "threshold_shift_of_all_cells_V": {"mean": -1.01, "standard_error": 0.082, "cells": 128, "mean_from_the_stack_with_no_layer": -0.745}, "r2SCAN": {"vacuum_step_hafnia_less_silica_eV": -0.237, "slab_gap_eV": 2.847, "highest_filled_state_shares": {"O": 0.91, "Si": 0.0, "Hf": 0.06, "Sr": 0.0, "Pb": 0.04}, "lowest_empty_state_shares": {"O": 0.31, "Si": 0.0, "Hf": 0.04, "Sr": 0.01, "Pb": 0.64}, "threshold_shift_V": -0.853, "largest_force_left_eV_per_angstrom": 0.115, "dopants": {"Pb": {"effective_coordination_number": 3.04, "oxygen_bond_angstrom": 2.292, "share_of_its_oxygens_on_Si": 0.28, "share_of_its_oxygens_on_Hf": 0.78}, "Sr": {"effective_coordination_number": 4.4, "oxygen_bond_angstrom": 2.444, "share_of_its_oxygens_on_Si": 0.25, "share_of_its_oxygens_on_Hf": 0.75}}, "Si_O_Si_bridges": 45, "oxygens_on_one_Si": 6, "O_O_bonds": 0}, "structure_from_the_learned_potentials": {"cell_angstrom": [10.5, 10.5, 30.0], "elements": "O O O Si O O Si Si O O O O O O Si O O Si Si O O O Si O O Si Si Si Si O O O Si Si O O O O O O O O O Si O Si O O O O O O Si Si Si O Si O Si O Si O O Si O Si Si O O O O O O O Hf Hf O O O Hf O O O Hf O Hf Hf O O O O Hf O Hf O O Hf O Hf O Hf O O Hf O Hf O O O O O O Hf O O O O Hf Hf Hf O O O O O Hf O Hf O O O Hf Hf Hf O O Hf O Hf O O O O O Sr O Sr O O O Pb O O Pb O Pb Pb Pb O Pb", "tags": "0101010001001100011110011111000000101000011100110011001110000000111100112121111221111222211111112111122221221222211122112221111212112112212211211111111111111111", "positions_angstrom": [[1.491, 1.993, 8.98], [2.568, 3.94, 10.608], [9.067, 2.102, 5.474], [4.902, 8.951, 12.054], [9.126, 8.83, 7.632], [0.129, 6.023, 11.794], [10.117, 4.784, 8.356], [3.852, 3.66, 6.643], [1.049, 8.034, 7.699], [4.681, 8.445, 10.492], [8.272, 7.332, 5.632], [5.706, 0.946, 8.201], [7.489, 2.241, 9.876], [0.331, 10.139, 9.121], [5.2, 6.271, 7.258], [8.322, 10.027, 5.437], [3.523, 3.583, 8.204], [0.746, 0.929, 9.956], [3.35, 3.964, 12.078], [2.466, 4.725, 13.167], [9.115, 9.367, 11.965], [2.605, 4.09, 5.731], [10.39, 8.672, 8.635], [1.796, 0.538, 11.134], [7.956, 5.902, 11.129], [8.565, 2.21, 11.155], [7.708, 10.079, 11.627], [9.333, 5.131, 11.248], [1.323, 4.971, 6.106], [8.034, 4.657, 5.828], [4.728, 7.453, 6.252], [4.507, 6.543, 8.705], [7.152, 0.854, 8.952], [3.943, 8.838, 6.548], [2.308, 7.309, 10.209], [4.949, 4.838, 6.554], [10.039, 4.573, 9.896], [9.481, 3.463, 7.652], [6.614, 1.457, 5.756], [8.233, 0.871, 7.734], [0.058, 4.29, 5.366], [7.41, 10.153, 10.0], [4.88, 4.4, 12.002], [3.678, 7.819, 9.403], [1.112, 4.947, 7.734], [1.286, 8.006, 6.086], [9.954, 1.603, 10.619], [3.846, 1.761, 10.138], [4.82, 10.1, 6.121], [6.773, 6.34, 7.519], [8.892, 3.63, 11.902], [10.246, 7.724, 9.922], [9.26, 3.594, 6.035], [5.319, 1.043, 6.611], [2.823, 2.843, 9.434], [4.376, 7.944, 13.112], [3.286, 1.076, 11.517], [9.29, 6.03, 7.717], [9.034, 8.709, 6.008], [0.013, 8.662, 5.358], [8.076, 6.075, 6.635], [2.578, 8.879, 5.698], [1.52, 6.485, 5.609], [8.101, 0.973, 6.111], [6.494, 9.289, 12.293], [0.858, 7.318, 11.042], [10.361, 9.317, 13.02], [1.006, 8.399, 12.257], [3.565, 8.89, 8.127], [4.25, 2.17, 6.215], [4.196, 10.436, 12.114], [7.871, 1.133, 12.168], [6.886, 5.283, 23.936], [9.2, 5.92, 19.258], [4.174, 5.52, 24.035], [2.577, 8.412, 20.186], [8.887, 9.184, 19.598], [5.869, 1.978, 18.233], [0.355, 4.067, 18.025], [4.291, 1.618, 24.075], [8.198, 0.169, 24.077], [2.016, 3.025, 15.752], [7.15, 3.985, 20.654], [8.966, 7.499, 20.627], [4.525, 0.554, 16.16], [6.956, 7.211, 23.249], [1.392, 3.476, 22.466], [5.252, 7.233, 24.468], [10.472, 3.401, 24.055], [9.977, 8.73, 14.481], [4.39, 7.645, 19.448], [4.379, 6.476, 17.546], [10.471, 1.267, 18.662], [3.3, 9.879, 17.19], [8.249, 1.276, 21.776], [1.758, 8.792, 18.322], [9.548, 8.991, 23.87], [6.089, 0.24, 20.506], [3.77, 5.012, 20.395], [0.548, 7.34, 20.453], [0.074, 9.838, 18.829], [8.014, 7.969, 24.642], [8.301, 6.093, 22.104], [9.164, 5.02, 23.629], [5.681, 1.867, 22.642], [4.57, 1.552, 19.582], [2.705, 2.027, 22.993], [4.884, 5.308, 22.22], [1.282, 10.05, 20.536], [2.32, 4.933, 23.472], [2.969, 10.41, 24.234], [8.473, 8.924, 22.16], [6.376, 3.789, 22.487], [6.486, 9.369, 17.776], [3.315, 9.383, 21.884], [1.922, 4.045, 20.535], [10.247, 6.68, 24.115], [4.164, 8.847, 23.705], [1.22, 2.305, 17.442], [5.935, 8.908, 19.626], [4.621, 3.568, 24.55], [5.482, 10.428, 24.195], [8.009, 3.208, 23.534], [7.01, 7.23, 20.061], [2.764, 6.629, 21.273], [7.165, 5.284, 19.011], [4.398, 3.125, 20.77], [9.375, 1.712, 23.412], [5.08, 4.96, 18.885], [0.196, 0.263, 24.022], [3.016, 2.023, 18.3], [10.367, 0.042, 15.55], [6.818, 0.028, 22.569], [0.758, 5.384, 19.537], [0.351, 0.298, 13.529], [2.867, 7.261, 23.931], [1.678, 0.131, 22.502], [9.5, 9.512, 17.011], [1.284, 6.738, 22.723], [5.789, 8.682, 22.302], [0.377, 1.777, 21.958], [0.088, 5.083, 21.968], [0.826, 8.707, 22.838], [2.539, 5.873, 18.722], [2.956, 6.769, 14.383], [9.961, 1.976, 15.988], [4.315, 3.107, 16.351], [3.996, 10.07, 19.117], [1.569, 0.253, 16.509], [4.056, 5.397, 16.015], [9.326, 4.225, 16.312], [3.769, 8.118, 16.488], [7.801, 3.931, 17.722], [6.636, 0.732, 16.561], [3.175, 2.331, 12.586], [7.68, 8.063, 16.322], [8.151, 1.913, 19.641], [1.04, 2.958, 13.811], [6.47, 6.553, 17.469], [6.181, 4.822, 10.291]]}, "structure_after_r2SCAN": {"cell_angstrom": [10.5, 10.5, 30.0], "elements": "O O O Si O O Si Si O O O O O O Si O O Si Si O O O Si O O Si Si Si Si O O O Si Si O O O O O O O O O Si O Si O O O O O O Si Si Si O Si O Si O Si O O Si O Si Si O O O O O O O Hf Hf O O O Hf O O O Hf O Hf Hf O O O O Hf O Hf O O Hf O Hf O Hf O O Hf O Hf O O O O O O Hf O O O O Hf Hf Hf O O O O O Hf O Hf O O O Hf Hf Hf O O Hf O Hf O O O O O Sr O Sr O O O Pb O O Pb O Pb Pb Pb O Pb", "tags": "0101010001001100011110011111000000101000011100110011001110000000111100112121111221111222211111112111122221221222211122112221111212112112212211211111111111111111", "positions_angstrom": [[1.491, 1.993, 8.98], [2.554, 3.899, 10.622], [9.067, 2.102, 5.474], [4.884, 8.905, 12.062], [9.126, 8.83, 7.632], [0.104, 6.004, 11.777], [10.117, 4.784, 8.356], [3.852, 3.66, 6.643], [1.049, 8.034, 7.699], [4.664, 8.416, 10.495], [8.272, 7.332, 5.632], [5.706, 0.946, 8.201], [7.478, 2.232, 9.872], [0.335, 10.134, 9.114], [5.2, 6.271, 7.258], [8.322, 10.027, 5.437], [3.523, 3.583, 8.204], [0.744, 0.926, 9.953], [3.232, 3.898, 12.148], [2.252, 4.564, 13.208], [9.096, 9.332, 11.886], [2.605, 4.09, 5.731], [10.39, 8.672, 8.635], [1.782, 0.523, 11.133], [7.921, 5.871, 11.174], [8.556, 2.186, 11.146], [7.688, 10.045, 11.595], [9.305, 5.108, 11.26], [1.323, 4.971, 6.106], [8.034, 4.657, 5.828], [4.728, 7.453, 6.252], [4.507, 6.543, 8.705], [7.152, 0.854, 8.952], [3.943, 8.838, 6.548], [2.294, 7.283, 10.19], [4.949, 4.838, 6.554], [9.996, 4.573, 9.89], [9.481, 3.463, 7.652], [6.614, 1.457, 5.756], [8.233, 0.871, 7.734], [0.058, 4.29, 5.366], [7.39, 10.133, 9.972], [4.733, 4.473, 12.128], [3.663, 7.81, 9.401], [1.112, 4.947, 7.734], [1.286, 8.006, 6.086], [9.942, 1.59, 10.601], [3.844, 1.729, 10.134], [4.82, 10.1, 6.121], [6.773, 6.34, 7.519], [8.876, 3.599, 11.897], [10.235, 7.699, 9.897], [9.26, 3.594, 6.035], [5.319, 1.043, 6.611], [2.83, 2.827, 9.44], [4.383, 7.875, 13.112], [3.282, 1.035, 11.513], [9.29, 6.03, 7.717], [9.034, 8.709, 6.008], [0.013, 8.662, 5.358], [8.076, 6.075, 6.635], [2.578, 8.879, 5.698], [1.52, 6.485, 5.609], [8.101, 0.973, 6.111], [6.476, 9.262, 12.267], [0.838, 7.288, 11.024], [10.282, 9.2, 13.005], [0.978, 8.377, 12.221], [3.565, 8.89, 8.127], [4.25, 2.17, 6.215], [4.174, 10.384, 12.115], [7.857, 1.097, 12.14], [6.538, 4.699, 24.027], [8.855, 5.334, 19.371], [3.826, 4.936, 24.126], [2.222, 7.838, 20.267], [8.56, 8.602, 19.644], [5.575, 1.41, 18.417], [0.059, 3.564, 18.108], [3.942, 1.034, 24.166], [7.85, -0.415, 24.168], [1.816, 2.529, 15.896], [6.822, 3.394, 20.738], [8.628, 6.939, 20.717], [4.22, 0.069, 16.308], [6.607, 6.627, 23.34], [1.044, 2.892, 22.557], [4.904, 6.649, 24.559], [10.124, 2.817, 24.146], [9.779, 8.485, 14.366], [4.054, 7.058, 19.591], [4.016, 5.946, 17.668], [10.201, 0.733, 18.755], [2.984, 9.39, 17.313], [7.904, 0.694, 21.866], [1.434, 8.263, 18.388], [9.2, 8.407, 23.962], [5.761, -0.342, 20.615], [3.438, 4.434, 20.494], [0.199, 6.797, 20.494], [-0.251, 9.298, 18.911], [7.666, 7.385, 24.733], [7.953, 5.51, 22.195], [8.816, 4.436, 23.72], [5.333, 1.283, 22.733], [4.256, 0.968, 19.741], [2.356, 1.443, 23.084], [4.536, 4.724, 22.312], [0.936, 9.486, 20.62], [1.972, 4.349, 23.563], [2.62, 9.826, 24.326], [8.125, 8.34, 22.251], [6.028, 3.205, 22.578], [6.17, 8.818, 17.903], [2.962, 8.792, 21.97], [1.598, 3.464, 20.618], [9.899, 6.096, 24.206], [3.815, 8.263, 23.796], [0.94, 1.808, 17.571], [5.59, 8.327, 19.755], [4.273, 2.984, 24.641], [5.134, 9.844, 24.286], [7.661, 2.624, 23.625], [6.677, 6.656, 20.172], [2.373, 6.03, 21.342], [6.826, 4.715, 19.112], [4.085, 2.565, 20.89], [9.027, 1.128, 23.503], [4.728, 4.38, 18.952], [-0.152, -0.321, 24.113], [2.714, 1.45, 18.448], [10.09, -0.36, 15.63], [6.47, -0.556, 22.66], [0.434, 4.833, 19.66], [0.246, 0.129, 13.641], [2.519, 6.677, 24.022], [1.329, -0.453, 22.593], [9.227, 9.056, 17.046], [0.936, 6.154, 22.814], [5.44, 8.098, 22.393], [0.026, 1.2, 22.048], [-0.25, 4.504, 22.04], [0.478, 8.123, 22.929], [2.21, 5.332, 18.806], [3.089, 6.482, 14.403], [9.697, 1.555, 16.105], [4.097, 2.633, 16.604], [3.679, 9.493, 19.234], [1.288, -0.222, 16.578], [3.833, 4.915, 16.079], [9.023, 3.737, 16.413], [3.507, 7.639, 16.617], [7.44, 3.406, 17.774], [6.335, 0.191, 16.708], [3.178, 2.26, 12.596], [7.373, 7.522, 16.515], [7.834, 1.37, 19.749], [0.928, 2.638, 13.94], [6.123, 6.039, 17.618], [6.076, 4.845, 10.437]]}, "run_times": ["melt and quench of 2 cells with the learned potential PET-MAD, 64 runs (160 atoms): 2,044 to 4,398 s each on 4 vCPUs (AMD EPYC, Intel Xeon).", "r²SCAN relaxation, 128 runs (160 atoms): 132 to 1,260 s each on 16 vCPUs (AMD EPYC, Intel Xeon).", "HSE06 single point, 4 runs (160 atoms): 402 to 963 s each on 16 vCPUs (AMD EPYC, Intel Xeon)."]}